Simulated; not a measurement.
{"fragment": "CC(C)O", "formula": "C3O", "face": "Mo(111)", "about": "Part of a network of reactions for the thermal atomic layer deposition of Mo on itself. The slab was cut from the crystal at rev-vdW-DF2's lattice (a = 3.149 Å), and is 9.7 Å thick, with its lowest 50% of atoms held. In rev-vdW-DF2 its surface energy is 8% above that of the lowest face that was tried, (110). In rev-vdW-DF2's tests of this slab with Cl, CO and an adatom, a finer k-mesh than the energies' moved an energy of adsorption by up to 0.03 eV (1.5%), a wider cell (where the site was the same) by 0.010 eV (0.6%), and more held layers by 0.06 eV (3.7%), where the percentages are of those energies' mean size.", "method": "Plane-wave PAW DFT. rev-vdW-DF2 made the structures and vibrations, from starts that learned potentials proposed, and r²SCAN+rVV10, optB88-vdW and RPBE are single points on those structures. optB88-vdW is close kin to rev-vdW-DF2, so their agreement shows little, and RPBE has no dispersion, so it binds large fragments too weakly. A star marks what is adsorbed. Each fragment is alone in its cell on a clean face, where a film that grows is crowded and rough. Energies are electronic, with no zero-point energy unless they say so. The slab is Mo84, with its lowest 42 atoms held, in a cell of 1.20 nm² by 25 Å, with a dipole correction. Its k-mesh is 2×2 shifted for structures and 3×3 shifted for energies, which are extrapolated from a Gaussian smearing of 0.2 eV. Each energy had a search for lower electronic states. rev-vdW-DF2's also tested for a magnet, and the other methods have spin only where it found one. Free molecules and solids were relaxed in rev-vdW-DF2 too, in cells and meshes of their own, and each method has one cutoff for them and the slab. Atoms count as bonded within 1.22 times the sum of their covalent radii plus 0.1 Å, and hollows of different stacking aren't told apart. Wavenumbers are with the slab held still, so by the reduced mass the stretch of a bond to one of its atoms is too low, by up to about half where that atom is much the lighter.", "search": "The learned potential PET-MAD relaxed 112 starts, which were made by docking it at random sites. It then tried 64 changes to the lowest. Another learned potential relaxed 144 more starts. DFT relaxed 4 of the proposed structures.", "known_errors": ["Against 9 binding energies of H, O and small molecules on Ru, Rh and Ir, derived from measurements, the mean absolute error was 0.33 eV (29% of the mean size) in rev-vdW-DF2, 0.49 (43%) in r²SCAN+rVV10, 0.33 (29%) in optB88-vdW and 0.29 (25%) in RPBE. In rev-vdW-DF2, all of them were too strong. RPBE's error is mostly that of NH₃ and two alkanes, which it binds too weakly or not at all. In rev-vdW-DF2, 7 differences between them of over 0.2 eV (0.61 on average) were 25% off, and 100% had the right sign. So rev-vdW-DF2 missed our pass mark (0.2 eV and 25%, with differences under 50% off and 85% right in sign). Trends between faces are barely tested. No measured case had a halogen, a precursor or a large ligand, or was on Mo or a compound.", "No measured case had B, Si, P, a bare cluster or a C–C scission, and the error in an energy of formation grows with each atom.", "A random 75 early fragments were searched again, about three times as hard and from another seed. In rev-vdW-DF2 that found a state over 0.1 eV lower (3% of a mean formation energy) in 6 of them, by at most 0.8 eV. The larger ones among them had had about 50 to 65 starts on PET-MAD, where later ones have 112."], "first_starts_that_became_something_else_on_PET-MAD": {"cyclo[C(O)CC]*": 5, "CCCO*": 3}, "formation_energy_eV": {"reaction": "3 CH4(g) + H2O(g) → CC(C)O* + 7 H2(g)", "rev-vdW-DF2": 3.17, "r²SCAN+rVV10": 3.51, "optB88-vdW": 3.26, "RPBE": 4.58, "range": "1.41 eV, 39% of their mean size (0.34 eV without RPBE)", "signs": "agree"}, "in_rev-vdW-DF2": {"bonded": "C to 4 Mo (×2); C to 2 Mo; O to 2 Mo", "bonds_to_the_slab_Å": {"C1–Mo(s)": [2.02, 2.24, 2.25, 2.31], "C2–Mo(s)": [2.33, 2.57], "C3–Mo(s)": [2.08, 2.1, 2.38, 2.68], "O4–Mo(s)": [2.2, 2.25]}, "own_bonds_Å": {"C1–C2": 1.42, "C2–C3": 1.42, "C2–O4": 1.39}, "bader_charge_e": -2.41, "bader_charges_e": {"C1": -0.91, "C2": 0.4, "C3": -0.81, "O4": -1.08}, "work_function_eV": {"clean": 4.27, "with_it": 4.41}, "d_band_centre_of_the_bonded_atoms_when_clean_eV": -0.17, "largest_move_of_a_slab_atom_Å": 0.28, "wavenumbers_cm-1": "239 277 302 340 399 426 543 582 633 887 1198 1292", "poses_and_their_eV_above_it_on_the_structures_mesh": [["C to 4 Mo (×2); C to 2 Mo; O to 2 Mo", 0.0], ["C to 4 Mo (×2); C to 2 Mo; O to 2 Mo", 0.02], ["C to 4 Mo; C to 1 Mo; C to 2 Mo; O to 1 Mo", 0.47], ["C to 4 Mo (×2); C to 1 Mo", 0.49]], "structure_Å": "C1 0.00 0.00 0.55; C2 -1.04 -0.87 0.97; C3 -0.83 -2.24 0.69; O4 -2.27 -0.30 1.29; Mo(s) -0.81 -1.02 -1.35; Mo(s) 1.06 1.17 -0.71; Mo(s) 1.65 -1.44 0.06; Mo(s) -1.61 1.47 0.06; Mo(s) 0.10 -3.58 -0.65; Mo(s) -2.59 -3.13 0.04; Mo(s) -3.43 -0.49 -0.57"}, "run_times": ["a search for a fragment's poses with the learned potential PET-MAD (88 atoms): 400 s on 16 vCPUs (Intel Xeon).", "relaxations with a learned potential, and not DFT (88 atoms): 16 s on one shared H100.", "rev-vdW-DF2 relaxation of a slab, 5 runs (84 to 88 atoms): 71 to 244 s each on 16 vCPUs (AMD EPYC, Intel Xeon).", "rev-vdW-DF2 single point on a slab, with a search for lower electronic states, 3 runs (84 to 88 atoms): 55 to 929 s each on 16 vCPUs (AMD EPYC, Intel Xeon).", "r²SCAN+rVV10 single point on a slab, with a search for lower electronic states, 2 runs (84 to 88 atoms): 183 to 509 s each on 16 vCPUs (AMD EPYC, Intel Xeon).", "optB88-vdW single point on a slab, with a search for lower electronic states, 2 runs (84 to 88 atoms): 81 to 132 s each on 16 vCPUs (Intel Xeon).", "RPBE single point on a slab, with a search for lower electronic states, 2 runs (84 to 88 atoms): 65 to 168 s each on 16 vCPUs (AMD EPYC, Intel Xeon).", "rev-vdW-DF2 force constants of an adsorbate by finite differences in the DFT code (88 atoms): 606 s on 16 vCPUs (AMD EPYC)."]}